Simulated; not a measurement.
{"formula": "C14H14MnN10", "space_group": "P-1", "property": "effective masses", "method": {"name": "r²SCAN+rVV10 without spin–orbit coupling or phonons, as the bare bands' conductivity masses, averaged over each edge's carriers at 300 K", "program": "The DFT code and BoltzTraP2 26.3.1"}, "notes": ["A carrier's mass is the harmonic mean over directions.", "The distance to the next band is the least at one k-point, among the states within 0.1 eV of the edge.", "The moments are held in their order, which a real crystal may have lost at 300 K. Another order, even of nearly the same energy, can halve or double a heavy mass.", "Values are capped at 50 mₑ. A heavier mass is only rough, and the interpolation's noise can make it far too light.", "The remaining notes are on the crystal's structure and ground state.", "r²SCAN makes azides too stable beside N₂. So an azide can seem stable though the real one would release energy by giving off N₂.", "Without a U, the gap in r²SCAN+rVV10 of a compound with moments on an open d shell can be several times too narrow.", "r²SCAN+rVV10 can choose the wrong magnetic order, or give one to a crystal that really has none."], "caution": "Some of these results are doubtful; see the notes after them.", "structure": {"cell": {"a": 8.403, "b": 8.377, "c": 11.642, "alpha": 105.87, "beta": 103.66, "gamma": 94.04}, "sites": [["Mn", "2i", 0.1983, 0.018, 0.4879], ["C", "2i", 0.0126, 0.2161, 0.1613], ["C", "2i", 0.0385, 0.1253, 0.2471], ["C", "2i", 0.1223, 0.3628, 0.188], ["C", "2i", 0.1242, 0.8404, 0.9528], ["C", "2i", 0.144, 0.734, 0.0377], ["C", "2i", 0.2006, 0.6837, 0.5611], ["C", "2i", 0.2328, 0.5673, 0.6246], ["C", "2i", 0.2532, 0.4081, 0.2937], ["C", "2i", 0.2704, 0.3082, 0.3716], ["C", "2i", 0.3487, 0.6158, 0.739], ["C", "2i", 0.3834, 0.8911, 0.7181], ["C", "2i", 0.4227, 0.2718, 0.0117], ["C", "2i", 0.438, 0.165, 0.0965], ["C", "2i", 0.4301, 0.7802, 0.7867], ["N", "2i", 0.0432, 0.1376, 0.6027], ["N", "2i", 0.0822, 0.2433, 0.7016], ["N", "2i", 0.119, 0.3455, 0.7962], ["N", "2i", 0.1629, 0.1704, 0.3504], ["N", "2i", 0.2169, 0.9802, 0.9707], ["N", "2i", 0.2725, 0.8447, 0.608], ["N", "2i", 0.3103, 0.8522, 0.3607], ["N", "2i", 0.3422, 0.0276, 0.0787], ["N", "2i", 0.4124, 0.1956, 0.6047], ["N", "2i", 0.449, 0.8304, 0.3796], ["H", "2i", 0.0458, 0.9872, 0.769], ["H", "2i", 0.0317, 0.7213, 0.0687], ["H", "2i", 0.106, 0.4407, 0.127], ["H", "2i", 0.115, 0.6501, 0.4698], ["H", "2i", 0.1602, 0.6075, 0.9878], ["H", "2i", 0.1709, 0.4394, 0.5841], ["H", "2i", 0.2475, 0.7889, 0.1188], ["H", "2i", 0.3418, 0.5196, 0.316], ["H", "2i", 0.3299, 0.2108, 0.9252], ["H", "2i", 0.3716, 0.3381, 0.4549], ["H", "2i", 0.3858, 0.392, 0.0545], ["H", "2i", 0.376, 0.5247, 0.7886], ["H", "2i", 0.4383, 1.0216, 0.7547], ["H", "2i", 0.4579, 0.7002, 0.0058]], "relaxed_in": "r²SCAN+rVV10", "starting_structure": "a measured one from the Crystallography Open Database"}, "values": {"electron_mass_mₑ": 13, "electron_masses_by_direction_mₑ": {"at 25° from [110]": 5.8, "at 5° from c": 23, "at 9° from [1−10]": 44}, "electron_mass_within_layers_mₑ": 13, "electron_density_of_states_mass_mₑ": 9.2, "effective_density_of_conduction_states_at_300_K_per_cm3": 7e+20, "distance_to_the_next_conduction_band_of_its_spin_eV": 0.0, "hole_mass_mₑ": "over 50", "hole_masses_by_direction_mₑ": {"at 21° from a": "over 50", "at 22° from [110]": "over 50", "at 2° from the normal to the ab plane": "over 50"}, "hole_mass_within_layers_mₑ": "over 50", "hole_density_of_states_mass_mₑ": 12, "effective_density_of_valence_states_at_300_K_per_cm3": 1.1e+21, "distance_to_the_next_valence_band_of_its_spin_eV": 0.15}, "ground_state": {"method": "r²SCAN+rVV10", "program": "dft", "energy_above_hull_meV_per_atom": 278, "magnetic_order": "antiferromagnetic"}, "notes_on_the_results": {"notes": ["Holes: 140 mₑ at 21° from a, 420 at 22° from [110] and 3400 at 2° from the normal to the ab plane, with a harmonic mean of 300. Within the layers the mass runs from 150 mₑ at 5° from a to 2200 at 9° from c, with a harmonic mean of 280. Their density-of-states mass, with all bands and valleys, is 12.3 mₑ. At the edge's own wavevector, the next band of its spin lies 0.16 eV lower. Among the states within 0.1 eV of the edge, that vertical distance falls to about 0.15 eV.", "The gap of these bands, 1.18 eV, is well under HSE06's, 2.33, so their edges may be other states than the real ones, or have other shapes.", "The magnetic cell is twice as large as the crystal's primitive cell. That folds the bands, so the next band can be the same one, brought from another wavevector.", "The remaining notes are on the crystal's structure and ground state.", "Its volume ends 6% smaller than in the measured structure from which it began. The calculation leaves out thermal and zero-point expansion."], "on_the_method": {"known_error": "We have no test on magnets or on bands as narrow as its electrons' and holes', whose masses depend strongly on the functional, and whose real carriers often hop as small polarons."}}, "run_times": {"this_property": ["r²SCAN+rVV10 single point with band energies, 6 runs (156 atoms, 36 k-points, spin-polarised): from 2.1 min (bands at 1 k-point) to 17 min (bands at 320 k-points) on 16 vCPUs (AMD EPYC), summing to 51 min.", "BoltzTraP2, band interpolation and Boltzmann transport (156 atoms, 16 bands, 244 irreducible k-points): 6 s on 4 vCPUs (AMD EPYC).", "Together these used 14 vCPU-hours."]}}